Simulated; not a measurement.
{"formula": "Ag2AsS2", "space_group": "Pc", "property": "band gap", "method": {"name": "HSE06, without phonons or spin–orbit coupling, but for the values that name the coupling", "program": "dft", "known_error": "In our tests on 80 compounds of Cu or Ag, HSE06 missed the measured gap by 0.35 eV on average, and was usually too narrow."}, "notes": ["Coordinates of k are in the reciprocal axes of the conventional cell."], "caution": "The crystal's structure or ground state is in some doubt; see the notes after the results.", "structure": {"cell": {"a": 9.696, "b": 13.013, "c": 6.9, "beta": 99.29}, "sites": [["Ag", "2a", 0, 0.0013, 0], ["Ag", "2a", 0.1115, 0.1751, 0.7538], ["Ag", "2a", 0.1196, 0.2949, 0.1501], ["Ag", "2a", 0.1992, 0.4038, 0.5623], ["Ag", "2a", 0.3992, 0.0985, 0.2596], ["Ag", "2a", 0.5134, 0.3932, 0.4696], ["Ag", "2a", 0.7296, 0.1047, 0.7399], ["Ag", "2a", 0.8515, 0.4074, 0.97], ["As", "2a", 0.4643, 0.333, 0.0205], ["As", "2a", 0.4721, 0.1879, 0.7784], ["As", "2a", 0.7769, 0.1836, 0.1931], ["As", "2a", 0.7869, 0.3247, 0.4446], ["S", "2a", 0.0055, 0.1317, 0.2518], ["S", "2a", 0.248, 0.4005, 0.941], ["S", "2a", 0.3199, 0.0794, 0.8894], ["S", "2a", 0.3509, 0.2451, 0.4926], ["S", "2a", 0.5867, 0.4355, 0.8529], ["S", "2a", 0.6731, 0.0683, 0.3592], ["S", "2a", 0.8875, 0.2568, 0.7314], ["S", "2a", 0.9542, 0.4202, 0.3392]], "relaxed_in": "r²SCAN", "starting_structure": "a measured one from the Crystallography Open Database"}, "values": {"band_gap_eV": 1.35, "gap_type": "indirect", "valence_top_at": "zone-boundary point k = (0.5, 0, 0)", "conduction_bottom_at": "Γ", "least_direct_gap_eV": 1.38, "least_direct_gap_at": "Γ", "band_gap_with_spin_orbit_eV": 1.35}, "ground_state": {"method": "r²SCAN", "program": "dft", "energy_above_hull_meV_per_atom": 0, "band_gap_eV": 0.82, "magnetic_order": "none"}, "notes_on_the_results": {"notes": ["Spin–orbit coupling doesn't change the gap in r²SCAN on this structure, and so is taken not to change HSE06's.", "The remaining notes are on the crystal's structure and ground state.", "The crystal's relaxation moved far from the starting structure."]}, "run_times": {"this_property": ["HSE06 single point with band energies (40 atoms, 12 k-points, bands at 3 k-points): 70 s on 32 vCPUs (AMD EPYC).", "r²SCAN+SOC single point with band energies (40 atoms, 24 k-points, with a search for the band edges over many further k-points): 9.8 min on 16 vCPUs (AMD EPYC).", "Together these used 3.2 vCPU-hours.", "Of these, the runs added for a study of the band edges with spin–orbit coupling (methods run: r²SCAN+SOC) used 2.6 vCPU-hours.", "A calculation may also rest on runs that weren't added for it."]}}